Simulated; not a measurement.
{"formula": "Ba4Zn3Ge", "space_group": "Pmm2", "property": "orbital make-up of the electronic states", "method": {"name": "r²SCAN, with Löwdin's projections of the states", "program": "our DFT code", "known_error": "In our tests on 61 crystals, our DFT code and VASP agreed within 0.05 eV on a centre and 1 point on a share nine times in ten, but another choice of orbitals often changes a share by 10 to 60% of itself, and typically moves a centre by 0.1 eV, or by 0.3 for an early metal's d and 0.7 for a metal's p."}, "notes": ["Our DFT code projects the states on free atoms' orbitals, made orthogonal by Löwdin's method, and our own script averages over energy, so counts and shares are approximate.", "A shell's centre is the mean energy of the middle 80% of its filled states, over all its element's atoms, and its marks are the means around their 10% and 90% points. Its count includes its share of the bonds, so a formally empty shell has one too.", "In our tests against measurement (in arXiv:1505.05245 and arXiv:2007.11150), r²SCAN put the d states of Zn and Cd 1.6 to 3.2 eV too high.", "Energies are from the Fermi level, and states are counted down to −17 eV. A shell may have gaps between its marks, so its centre is a mean and needn't be a level. Weight in a distant band can pull a mark far out, and the centre too.", "Densities of states are of both spins, and are converged to about 5%, except beside narrow peaks and in dips. Those at the Fermi level are averaged over about 0.1 eV, so beside a steep edge they take in its tail.", "The rest of the states lies in shells that aren't named, such as most elements' outer s, or in no orbital, as between the atoms. Most metals' empty p shells aren't projected on, so their neighbours' counts and shares take in part of that weight.", "The empty d shell of Ba is projected on for the shares, and not for the counts.", "The d shell of Ba is wide enough to take in part of the neighbours' states, so its weight at the Fermi level can be too high.", "These states are calculated without spin–orbit coupling, which would split Ba 5p."], "caution": "The crystal's structure or ground state is in some doubt; see the notes after the results.", "values": {"filled_shells": {"Ba 5p": {"electrons_per_atom": 6.0, "centre_eV": -14.28, "lower_mark_eV": -14.6, "upper_mark_eV": -14.0}, "Zn 3d": {"electrons_per_atom": 10.0, "centre_eV": -7.25, "lower_mark_eV": -7.6, "upper_mark_eV": -7.0}, "Ge 4s": {"electrons_per_atom": 1.8, "centre_eV": -7.68, "lower_mark_eV": -8.3, "upper_mark_eV": -4.6}, "Ge 4p": {"electrons_per_atom": 4.3, "centre_eV": -1.37, "lower_mark_eV": -4.0, "upper_mark_eV": -0.4}}, "states_at_the_fermi_level_per_eV_per_atom": 0.71, "mean_states_per_eV_per_atom_in_ranges_from_the_fermi_level": {"−1.5 to 0 eV": 0.7, "−0.3 to 0 eV": 0.77, "0 to 0.3 eV": 0.85, "0 to 1.5 eV": 0.97}, "shares_at_the_fermi_level_percent": {"Ba 5d": 61, "Ge 4p": 8, "the rest": 30}, "states_at_the_fermi_level_per_eV_per_atom_of_its_element": {"Ba 5d": 0.86, "Zn 3d": 0.006, "Ge 4s": 0.006, "Ge 4p": 0.48}}, "structure": {"cell": {"a": 4.609, "b": 4.89, "c": 12.542}, "sites": [["Ba", "1a", 0, 0, 0], ["Ba", "1b", 0, 0.5, 0.4979], ["Ba", "1c", 0.5, 0, 0.7294], ["Ba", "1d", 0.5, 0.5, 0.2061], ["Zn", "1a", 0, 0, 0.306], ["Zn", "1b", 0, 0.5, 0.809], ["Zn", "1c", 0.5, 0, 0.3989], ["Ge", "1d", 0.5, 0.5, 0.9254]], "relaxed_in": "r²SCAN", "starting_structure": "a calculated one from the Alexandria database"}, "ground_state": {"method": "r²SCAN", "program": "our DFT code", "energy_above_hull_meV_per_atom": 71, "magnetic_order": "ferromagnetic", "kind_of_order_is_decided_in_this_method": false}, "notes_on_the_results": {"notes": ["Within 1.5 eV of the Fermi level the density of states, per eV and atom and averaged over about 0.1 eV, is highest (1.27) at +0.95 eV. Within 1.5 eV of the Fermi level it is lowest (0.48) at −1.25 eV.", "The remaining notes are on the crystal's structure and ground state.", "The magnetic order is undecided, since no order with opposed spins was tried. DFT often gives a metal weak moments that the real one lacks, so this one's may not be real."]}, "run_times": {"this_property": ["Our DFT code, r²SCAN single point with density of states, 6 runs (8 atoms, 1,176-point k-mesh for the density of states, spin-polarised): from 3.6 min (168 k-points) to 7.2 min (660 k-points) on 16 vCPUs (AMD EPYC), summing to 30 min.", "Of these, the runs added for the analysis of the shells (methods run: r²SCAN) used 4.3 vCPU-hours.", "Of these, the runs added for the analysis of the Fermi level (methods run: r²SCAN) used 3.9 vCPU-hours.", "A calculation may also rest on runs that weren't added for it."]}}